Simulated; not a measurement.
{"formula": "In(SH)Se", "space_group": "Cmc2_1", "property": "one free layer's structure and bands, and the energy to peel it off the crystal", "method": {"name": "r²SCAN+rVV10, with HSE06 for the gap that is marked so", "program": "dft", "known_error": "In our tests its exfoliation energies lay within the wide scatter of measurements for three crystals and 35% under the one measurement for a fourth, the gaps of 11 monolayers were on average a fifth narrower than tunnelling spectra give on a substrate (which itself narrows them), and the ionisation energies of three dichalcogenides were within 0.15 eV of the usual values on a substrate, so that with the narrow gaps their affinities came out 0.4 to 0.6 eV too large, while wide-gap BN's ionisation energy was 1.5 eV too small. Those tests were all without HSE06."}, "notes": ["Energies are for each Å² that the layer has in the crystal.", "The layers touch through hydrogen atoms and may be held by hydrogen bonds, which hold none of the crystals in our tests.", "X lies along the layer's a, and Y along its b.", "The layer's values leave out spin–orbit coupling.", "The shortest contact between the crystal's layers is H–S.", "The layer was relaxed with about 14 Å of vacuum between its images, keeping its symmetry, and wasn't tested for distortions or unstable vibrations. Its cell is converged to about 0.3% by its stress, with any steps made between relaxations in fixed cells.", "The space group and the ground state are the bulk crystal's, as are the sizes of the errors in the later notes, though their warnings about the method hold for the layer too.", "The remaining notes are on the crystal's structure and ground state.", "The gap in r²SCAN+rVV10 is typically 20 to 30% too narrow, by our tests."], "caution": "Some of these results are doubtful; see the notes after them.", "values": {"exfoliation_energy_meV_per_Å2": null, "exfoliation_energy_without_relaxing_the_layer_meV_per_Å2": 20.5, "layer_band_gap_eV": null, "layer_spacing_in_the_crystal_Å": 7.19, "shortest_contact_between_layers_Å": 2.4}, "structure": {"free_layer": {"layer_group_in_its_standard_setting": "pm2_1n", "cell": {"a": 3.819, "b": 5.606, "gamma": 90.0}, "columns": ["element", "x", "y", "height_Å"], "atoms": [["In", 0.5, 0.4636, -1.036], ["In", 0.0, 0.9636, 1.036], ["H", 0.0, 0.6874, -3.031], ["H", 0.5, 0.1874, 3.031], ["Se", 0.5, 0.9637, -0.909], ["Se", 0.0, 0.4637, 0.909], ["S", 0.0, 0.4496, -2.84], ["S", 0.5, 0.9496, 2.84]], "relaxed_in": "r²SCAN+rVV10"}, "bulk_crystal": {"cell": {"a": 3.782, "b": 14.388, "c": 6.194}, "sites": [["In", "4a", 0, 0.1928, 0], ["H", "4a", 0, 0.4762, 0.413], ["Se", "4a", 0, 0.177, 0.5769], ["S", "4a", 0, 0.4264, 0.5995]], "relaxed_in": "r²SCAN+rVV10", "starting_structure": "a calculated one, made by putting other elements into a structure from the Materials Project or the Crystallography Open Database and relaxing it with the learned potential PET-OMat"}}, "ground_state": {"method": "r²SCAN+rVV10", "program": "dft", "energy_above_hull_meV_per_atom": 4, "magnetic_order": "none"}, "notes_on_the_results": {"notes": ["As the free layer relaxes it breaks or forms bonds (In–Se goes from 3.58 to 2.80 Å), so it's no longer the crystal's layer. So the relaxed layer's figures are unreliable, and none is given as a value. Its structure is given as its runs left it.", "The layer's gap comes out indirect, with its valence top at Γ and its conduction bottom at a point near X, but by under 0.1 eV, too little for the method to settle.", "In HSE06, by the DFT code, at the same positions and without spin–orbit coupling, the layer's gap is 1.97 eV, direct or nearly so. The crystal's gap in HSE06 is 2.18 eV.", "The remaining notes are on the crystal's structure and ground state.", "The crystal's relaxation moved far from the starting structure."]}, "run_times": {"this_property": ["r²SCAN+rVV10 single point, 8 runs (8 atoms): from 7 s (96 k-points) to 27 s (24 k-points, cell with vacuum) on 4 vCPUs, summing to 1.9 min.", "r²SCAN+rVV10 relaxation in a fixed cell, 10 runs (8 atoms): from 13 s to 44 s (both of those: 24 k-points, cell with vacuum, 5 steps) on 4 vCPUs, summing to 3.5 min.", "r²SCAN+rVV10 single point with band energies (8 atoms, 24 k-points, bands at 60 k-points, cell with vacuum): 10 s on 16 vCPUs (AMD EPYC).", "r²SCAN+rVV10 single point with band energies, 2 runs (8 atoms, 24 k-points, cell with vacuum): 18 s (bands at 16 k-points) and 19 s (bands at 18 k-points) on 4 vCPUs (Intel Xeon).", "HSE06 single point with band energies, 2 runs (8 atoms): 13 s (48 k-points, bands at 3 k-points) and 19 s (24 k-points, bands at 2 k-points, cell with vacuum) on 16 vCPUs (AMD EPYC).", "Together these used 36 vCPU-minutes."]}}